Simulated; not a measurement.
{"formula": "BaNd2Ti3O10", "space_group": "P2_1/m", "property": "relaxed structure and ground state", "method": {"name": "BLYP", "program": "our DFT code", "in_general": "The crystal is relaxed with density functional theory in our DFT code, a plane-wave PAW code, using BLYP, a GGA functional, with spin. DFT starts from a learned potential's guess (PET-MAD or PET-OMat) where that lies near the starting structure, and from the starting structure too where the guess goes far. A few collinear magnetic orders are tried wherever a moment survives, and the relaxation keeps the starting symmetry unless such an order lowers it. All this is at 0 K, for perfectly ordered crystals, without zero-point energy, spin–orbit coupling, a Hubbard U or long-range dispersion forces.", "caveats": ["Holding 4f in the core can leave false steps in formation energy against La and Lu, which keep it in the valence. We haven't measured them in BLYP. A frozen 4f shell overstates the lanthanides' contraction. In our r²SCAN tests against measured cells, insulators' volumes were typically 2% too large with Pr or Nd and 1 to 2% too small with Dy to Tm, against 0.5% too large with Y, La or Lu.", "Our PAW files hold the 4f electrons of Nd in the core, as those of a trivalent ion, so its 4f moments and levels are left out unless a method treats that shell by name."]}, "notes": ["Nd is calculated as trivalent, with its 4f electrons held in the core, so their moment and levels are left out. Its PAW file is pslibrary's, regenerated by Quantum ESPRESSO 7.5's atomic code with an added f projector that was set by agreement with VASP.", "Holding 4f in the core can leave false steps in formation energy against La and Lu, which keep it in the valence. We haven't measured them in BLYP. A frozen 4f shell overstates the lanthanides' contraction. In our r²SCAN tests against measured cells, insulators' volumes were typically 2% too large with Pr or Nd and 1 to 2% too small with Dy to Tm, against 0.5% too large with Y, La or Lu."], "values": {"volume_Å3_per_atom": 13.84, "density_g_per_cm3": 5.47, "formation_energy_eV_per_atom": -3.35, "band_gap_eV": 2.32, "least_direct_gap_eV": 2.33, "magnetic_order_without_4f_moments": "none"}, "structure": {"cell": {"a": 7.837, "b": 7.729, "c": 14.754, "beta": 97.53}, "sites": [["Ba", "2e", 0.128, 0.25, 0.5058], ["Ba", "2e", 0.6353, 0.25, 0.533], ["Nd", "2e", 0.2154, 0.25, 0.8512], ["Nd", "2e", 0.294, 0.25, 0.1714], ["Nd", "2e", 0.7063, 0.25, 0.8429], ["Nd", "2e", 0.7843, 0.25, 0.1323], ["Ti", "2a", 0, 0, 0], ["Ti", "2b", 0.5, 0, 0], ["Ti", "4f", 0.0663, 0.5019, 0.2923], ["Ti", "4f", 0.4205, 0.5005, 0.7034], ["O", "2e", 0.0933, 0.25, 0.2957], ["O", "2e", 0.4214, 0.25, 0.7472], ["O", "2e", 0.5552, 0.25, 0.2901], ["O", "2e", 0.5512, 0.25, 0.9815], ["O", "2e", 0.9383, 0.25, 0.9776], ["O", "2e", 0.9515, 0.25, 0.7549], ["O", "4f", 0.0575, 0.0483, 0.1301], ["O", "4f", 0.0842, 0.548, 0.4105], ["O", "4f", 0.1873, 0.5168, 0.7476], ["O", "4f", 0.2435, 0.0397, 0.975], ["O", "4f", 0.3196, 0.5222, 0.2749], ["O", "4f", 0.3811, 0.0346, 0.5836], ["O", "4f", 0.496, 0.5387, 0.8699]], "relaxed_in": "BLYP", "starting_structure": "a calculated one from the Materials Project", "before_relaxation": {"space_group": "P2_1/m", "cell": {"a": 7.785, "b": 7.676, "c": 14.544, "beta": 97.55}, "sites": [["Ba", "2e", 0.1287, 0.25, 0.5058], ["Ba", "2e", 0.6348, 0.25, 0.5336], ["Nd", "2e", 0.215, 0.25, 0.8518], ["Nd", "2e", 0.2931, 0.25, 0.1675], ["Nd", "2e", 0.7051, 0.25, 0.844], ["Nd", "2e", 0.7847, 0.25, 0.1351], ["Ti", "2a", 0, 0, 0], ["Ti", "2b", 0.5, 0, 0], ["Ti", "4f", 0.0672, 0.5019, 0.2904], ["Ti", "4f", 0.4213, 0.5004, 0.7055], ["O", "2e", 0.0934, 0.25, 0.2939], ["O", "2e", 0.4216, 0.25, 0.7476], ["O", "2e", 0.5551, 0.25, 0.286], ["O", "2e", 0.5552, 0.25, 0.9846], ["O", "2e", 0.9364, 0.25, 0.9782], ["O", "2e", 0.9505, 0.25, 0.7567], ["O", "4f", 0.0526, 0.048, 0.1316], ["O", "4f", 0.0849, 0.5487, 0.4103], ["O", "4f", 0.1874, 0.5154, 0.7486], ["O", "4f", 0.2447, 0.0459, 0.98], ["O", "4f", 0.3189, 0.5212, 0.2726], ["O", "4f", 0.382, 0.0331, 0.5838], ["O", "4f", 0.4913, 0.5337, 0.8681]]}}, "notes_on_the_results": {"notes": ["Relaxed BaNd₂Ti₃O₁₀: space group P2_1/m, 64 atoms in the primitive cell, 13.84 Å³ per atom, 5.47 g/cm³", "Neighbours: Ba1 has 7 O (4 at 2.70, 2 at 2.72 and 1 at 3.08 Å). Ba2 has 9 O (6 at 2.74 to 2.79 and 3 at 3.31 to 3.56 Å) [2 more O at 3.77 to 3.84 Å]. Nd1 has 12 O (6 at 2.35 to 2.56 and 6 at 3.04 to 3.18 Å) [distorted NdO₁₂ cuboctahedron]. Nd2 has 8 O at 2.44 to 2.59 Å [2 more O at 3.30 Å]. Nd3 has 10 O (6 at 2.46 to 2.51 and 4 at 2.83 to 2.95 Å) [2 more O at 3.48 Å]. Nd4 has 12 O (10 at 2.52 to 2.74 and 2 at 3.12 to 3.18 Å). Ti1 and Ti2 have 6 O at 1.94 to 2.02 Å [TiO₆ octahedron]. Ti3 and Ti4 have 6 O (5 at 1.77 to 2.04 and 1 at 2.42 to 2.47 Å) [TiO₆ octahedron, uneven bonds, angles 75 to 107°]. O1 has 2 Ti at 1.96 Å (168° apart), 1 Nd at 2.57 Å and 1 Ba at 3.08 Å. O2, O6 and O9 have 2 Ti at 2.00 to 2.04 Å (140 to 144° apart) and 2 Nd at 2.35 to 2.56 Å. O3 has 2 Ti at 1.94 Å (168° apart), 2 Nd at 2.51 and 3.12 Å and 1 Ba at 3.56 Å. O4 has 2 Ti at 2.00 Å (150° apart) and 3 Nd (1 at 2.51, 1 at 2.69 and 1 at 3.05 Å). O5 has 2 Ti at 2.01 Å (148° apart) and 3 Nd (1 at 2.51, 1 at 2.72 and 1 at 3.04 Å). O7 and O13 have 2 Ti (1 at 1.94 to 1.95 and 1 at 2.42 to 2.47 Å) and 3 Nd at 2.44 to 2.95 Å. O8 and O12 have 1 Ti at 1.77 Å and 3 Ba at 2.70 to 2.79 Å. O10 has 2 Ti at 2.01 and 2.02 Å (153° apart) and 2 Nd at 2.43 and 2.74 Å. O11 has 2 Ti at 2.03 and 2.04 Å (161° apart), 2 Nd at 2.46 and 2.59 Å and 1 Ba at 3.31 Å. The shortest Nd–Ti distance is 3.32 Å, Ba–Ti 3.68 Å, Ti–Ti 3.82 Å, Nd–Nd 3.87 Å and Ba–Ba 3.93 Å.", "Formation energy: −3.350 eV per atom, from bcc Ba (space group Im-3m), double hcp Nd (space group P6_3/mmc), hcp Ti (space group P6_3/mmc) and O₂ molecules.", "Magnetism: no moments survive from a start with parallel spins. Nd's 4f moment is left out, since its 4f electrons are held in the core.", "Band gap (BLYP): 2.32 eV, indirect, from a point near k = (0, 0.18, 0) to Γ. At their nearest, the two edges' k-points lie 0.15 Å⁻¹ apart. The least direct gap is 2.33 eV, at the zone-boundary point k = (0, 0, 0.5). Here k is in the reciprocal axes of the conventional cell."]}, "run_times": {"this_calculation": ["The learned potential PET-OMat, first guess at the structure, which DFT may not use (64 atoms): 10 s on 4 vCPUs (Intel Xeon).", "Our DFT code, BLYP single point, 2 runs (64 atoms): 33 s (12 k-points, spin-polarised) and 35 s (48 k-points) on 16 vCPUs (AMD EPYC).", "Our DFT code, BLYP relaxation (64 atoms, 12 k-points, 11 steps): 3.0 min on 16 vCPUs (Intel Xeon).", "Our DFT code, BLYP single point with band energies, 2 runs (64 atoms, 12 k-points): 37 s (bands at 20 k-points) and 57 s (bands at 26 k-points) on 16 vCPUs.", "Together these used 92 vCPU-minutes."]}}